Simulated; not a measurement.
{"material": "RhTe on ZnTe(001)", "family": "metallic compounds on III–V and II–VI semiconductors", "design": {"semiconductor": "ZnTe", "face": "(001)", "contact": "RhTe"}, "name": "RhTe on ZnTe(001)", "semiconductor": "ZnTe", "semiconductor_face": "(001)", "contact": "RhTe", "contact_structure": "relaxed from COD 4124647", "contact_space_group": "P6_3/mmc", "spin": "none, so any magnetic order is left out", "terminating_element": null, "segregated_element": null, "method": "Periodic cells of alternating semiconductor and contact, each with two interfaces and its own orientation of the contact, which takes the strain. The learned potential PET-MAD chose each cell's endings and arrangement. Our DFT code then relaxed all but the semiconductor's middle in r²SCAN (PAW, 480 eV). A barrier joins r²SCAN's Fermi level to the bulk's HSE06 band edges through the electrostatic potential in that middle, with spin–orbit coupling in the valence edge. It and the interface energy are means of the cell's two interfaces. The interface energy is against the bulk semiconductor and the strained contact, whose strain energy is the learned potential's, at the chemical potentials given, and against the pure element for any added atoms. A relaxation has settled once its forces are under 0.12 eV/Å and the next step promises under 0.03 eV, or once they are under 0.35 eV/Å and two steps have gained under 0.03 eV.", "check_against_measurements": {"summary": "This method failed its comparison with measurements on such contacts. Against 47 published barriers of cleanly laid contacts on III–V crystals, nearly all pure metals and two on an antimony-covered face, it was 0.30 eV off (root mean square), and 0.19 eV too low on average. The difference between two contacts on one crystal was 0.22 eV off, which is worse than the 0.17 eV of predicting none, though the difference between two semiconductors under one metal did beat that. These compounds, the ordered alloys and interface energies are unchecked. So these values are this method's, and aren't known to be a real contact's.", "properties": {}}, "notes": ["with one cell, the barrier is that of the arrangement found, and another search could give a different one", "every interface is clean and at 0 K; the search lets the outer 3 to 4 Å of each crystal mix, which for a reactive metal can take up most or all of the contact, as that may be only 11 Å thick", "the search is short and can miss the lowest arrangement, and the barriers have no image lowering or band bending", "the k-mesh is shifted to leave out the zone's centre, so states at a band's very edge aren't sampled; a negative barrier means that the Fermi level lies in the band, and its size is rough", "VASP supplied the band edges' small steps from the k-mesh to the true extrema, and the spin–orbit shift", "the comparison with measurements above has no II–VI crystal; in a separate one, electron barriers on ZnS, ZnTe and CdTe were nearly 0.4 eV too low"], "electron_barrier_eV": 1.85, "hole_barrier_eV": 0.11, "hse06_band_gap_eV": 1.96, "interface_energy_J_per_m2": 0.45, "values_are": "means over the cells", "cells_without_a_result": 0, "barrier_standard_error_eV": 0.14, "barrier_standard_error_is": "from the 0.14 eV by which such a contact's cells usually scatter", "chemical_potentials_against_the_elements_eV": {"Zn": -0.8, "Te": -0.34, "Rh": -0.34}, "cells": [{"contact_face": "(10-10)", "contact_strains_percent": [1.7, -3.9], "area_angstrom2": 112.2, "formula": "Rh32Te88Zn47", "electron_barrier_eV": 1.85, "hole_barrier_eV": 0.11, "interface_energy_J_per_m2": 0.45, "k_mesh": [4, 2, 1], "largest_force_eV_per_angstrom": 0.056, "relaxation_settled": true, "thickest_mixed_layer_angstrom": 0.1, "contact_atoms": 72, "contact_atoms_over_3.6_angstrom_from_the_semiconductors": 59, "structure_from_the_learned_potential": {"lattice_angstrom": [[4.324, 8.647, 0.0], [-8.647, 8.647, 0.0], [2.916, -0.599, 38.922]], "species": ["Rh", "Rh", "Rh", "Rh", "Rh", "Rh", "Rh", "Rh", "Rh", "Rh", "Te", "Te", "Te", "Te", "Te", "Te", "Te", "Te", "Te", "Te", "Rh", "Zn", "Zn", "Te", "Te", "Te", "Te", "Te", "Te", "Zn", "Zn", "Zn", "Zn", "Zn", "Zn", "Te", "Te", "Te", "Te", "Te", "Te", "Zn", "Zn", "Zn", "Zn", "Zn", "Zn", "Te", "Te", "Te", "Te", "Te", "Te", "Zn", "Zn", "Zn", "Zn", "Zn", "Zn", "Te", "Te", "Te", "Te", "Te", "Te", "Zn", "Zn", "Zn", "Zn", "Zn", "Zn", "Te", "Te", "Te", "Te", "Te", "Te", "Zn", "Zn", "Zn", "Zn", "Zn", "Zn", "Te", "Te", "Te", "Te", "Te", "Te", "Zn", "Zn", "Zn", "Zn", "Zn", "Zn", "Te", "Te", "Te", "Te", "Te", "Te", "Zn", "Zn", "Zn", "Zn", "Zn", "Zn", "Te", "Te", "Te", "Te", "Te", "Te", "Zn", "Zn", "Rh", "Zn", "Te", "Te", "Te", "Te", "Te", "Te", "Te", "Te", "Te", "Te", "Rh", "Rh", "Rh", "Rh", "Rh", "Rh", "Rh", "Rh", "Rh", "Rh", "Te", "Te", "Te", "Te", "Te", "Te", "Te", "Te", "Te", "Te", "Rh", "Rh", "Rh", "Rh", "Rh", "Rh", "Rh", "Rh", "Rh", "Rh", "Te", "Te", "Te", "Te", "Te", "Te", "Te", "Te", "Te", "Te"], "cartesian_positions_angstrom": [[3.754, 7.54, -15.119], [-4.535, 6.681, -15.044], [0.177, 5.738, -15.036], [-3.212, 4.013, -14.923], [-2.351, 10.871, -14.952], [-3.685, 13.573, -14.976], [1.508, 3.244, -14.946], [-5.77, 9.242, -14.945], [2.322, 10.082, -14.86], [-0.952, 8.392, -14.822], [2.59, 5.468, -13.898], [-6.892, 7.052, -13.802], [-3.391, 8.716, -13.762], [-0.846, 3.6, -13.718], [-0.001, 10.554, -13.621], [-3.42, 12.04, -12.879], [-6.143, 10.751, -12.846], [3.304, 8.763, -12.797], [-4.045, 5.44, -12.758], [-0.206, 6.963, -12.74], [2.13, 6.734, -11.646], [-6.287, 6.451, -11.031], [-2.235, 6.381, -10.959], [2.17, 4.545, -10.084], [-2.222, 8.774, -10.022], [-6.48, 8.759, -9.941], [-2.116, 4.046, -9.912], [-2.095, 12.846, -9.826], [2.076, 8.637, -9.825], [0.06, 4.346, -8.467], [-4.356, 13.044, -8.467], [-4.315, 8.66, -8.407], [-4.321, 17.26, -8.412], [-0.161, 8.617, -8.398], [-4.218, 4.33, -8.349], [0.019, 2.168, -6.896], [-0.008, 6.468, -6.858], [-0.005, 10.779, -6.85], [-4.313, 6.506, -6.848], [-4.34, 10.859, -6.897], [-4.323, 15.136, -6.844], [-6.486, 6.486, -5.35], [-6.486, 10.809, -5.35], [2.162, 6.486, -5.35], [-2.162, 2.162, -5.35], [-2.162, 6.486, -5.35], [-2.162, 10.809, -5.35], [-6.486, 8.647, -3.822], [-6.486, 12.971, -3.822], [2.162, 8.647, -3.822], [-2.162, 4.324, -3.822], [-2.162, 8.647, -3.822], [-2.162, 12.971, -3.822], [-4.324, 4.324, -2.293], [-4.324, 8.647, -2.293], [-4.324, 12.971, -2.293], [4.324, 8.647, -2.293], [0.0, 4.324, -2.293], [0.0, 8.647, -2.293], [-4.324, 6.486, -0.764], [-4.324, 10.809, -0.764], [-4.324, 15.133, -0.764], [0.0, 2.162, -0.764], [0.0, 6.486, -0.764], [0.0, 10.809, -0.764], [-2.162, 2.162, 0.764], [-2.162, 6.486, 0.764], [-2.162, 10.809, 0.764], [-6.486, 6.486, 0.764], [-6.486, 10.809, 0.764], [2.162, 6.486, 0.764], [-2.162, 4.324, 2.293], [-2.162, 8.647, 2.293], [-2.162, 12.971, 2.293], [-6.486, 8.647, 2.293], [-6.486, 12.971, 2.293], [2.162, 8.647, 2.293], [4.324, 8.647, 3.822], [0.0, 4.324, 3.822], [0.0, 8.647, 3.822], [0.0, 12.971, 3.822], [-4.324, 8.647, 3.822], [-4.324, 12.971, 3.822], [0.0, 2.162, 5.35], [0.0, 6.486, 5.35], [0.0, 10.809, 5.35], [-4.324, 6.486, 5.35], [-4.324, 10.809, 5.35], [-4.324, 15.133, 5.35], [-6.486, 6.441, 6.899], [-6.493, 10.81, 6.862], [2.16, 6.478, 6.892], [2.165, 10.802, 6.888], [-2.16, 6.543, 6.896], [-2.161, 10.798, 6.894], [-2.196, 4.349, 8.359], [-6.509, 8.648, 8.363], [-6.473, 12.943, 8.392], [2.154, 8.642, 8.414], [-2.156, 12.926, 8.435], [-2.092, 8.68, 8.468], [-0.033, 4.463, 9.837], [-4.346, 8.698, 9.869], [-4.305, 17.212, 9.929], [-4.317, 12.894, 9.992], [0.032, 12.884, 9.995], [0.083, 8.765, 10.117], [-0.219, 2.204, 11.312], [-4.654, 6.506, 11.325], [-4.626, 15.07, 11.43], [-4.2, 10.738, 11.549], [0.164, 6.475, 11.527], [0.14, 10.882, 11.701], [-2.278, 6.603, 12.04], [-6.54, 11.006, 12.564], [-1.994, 2.132, 13.368], [-3.35, 14.324, 13.484], [1.035, 8.923, 14.606], [-4.97, 12.542, 14.631], [0.251, 2.061, 14.648], [-5.38, 5.79, 14.654], [-1.968, 7.495, 14.677], [-2.624, 3.706, 15.481], [-1.847, 10.867, 15.513], [0.815, 5.549, 15.589], [-5.271, 9.055, 15.6], [-4.392, 15.954, 15.671], [0.472, 10.318, 16.751], [1.866, 7.738, 16.797], [-1.518, 6.003, 16.762], [-4.186, 11.215, 16.782], [-0.713, 12.892, 16.774], [-2.894, 8.7, 16.79], [-0.299, 3.442, 16.825], [-7.668, 9.435, 16.851], [-5.529, 13.84, 16.891], [-6.311, 6.937, 16.883], [-6.574, 11.622, 18.062], [-0.517, 8.155, 18.045], [-3.078, 13.374, 18.014], [2.911, 9.921, 18.057], [-3.93, 6.452, 18.021], [-3.543, 9.936, 19.138], [2.519, 6.45, 19.201], [-0.084, 11.647, 19.141], [-6.998, 8.187, 19.2], [-0.954, 4.746, 19.154], [-3.752, 14.672, 20.376], [-2.04, 2.568, 20.383], [-4.604, 7.778, 20.358], [1.391, 4.296, 20.397], [-1.145, 9.497, 20.365], [-2.466, 12.088, 20.327], [3.593, 8.617, 20.418], [-3.315, 5.166, 20.35], [-5.938, 10.351, 20.397], [0.139, 6.903, 20.39], [-4.862, 12.521, 21.554], [1.227, 9.049, 21.62], [-1.346, 14.225, 21.528], [0.318, 2.153, 21.649], [-2.255, 7.347, 21.563], [-1.815, 10.786, 22.68], [-4.402, 15.981, 22.711], [-2.678, 3.844, 22.722], [-5.27, 9.134, 22.719], [0.749, 5.619, 22.726]]}, "structure_relaxed_in_r2scan": {"lattice_angstrom": [[4.324, 8.647, 0.0], [-8.647, 8.647, 0.0], [2.907, -0.594, 38.904]], "species": ["Rh", "Rh", "Rh", "Rh", "Rh", "Rh", "Rh", "Rh", "Rh", "Rh", "Te", "Te", "Te", "Te", "Te", "Te", "Te", "Te", "Te", "Te", "Rh", "Zn", "Zn", "Te", "Te", "Te", "Te", "Te", "Te", "Zn", "Zn", "Zn", "Zn", "Zn", "Zn", "Te", "Te", "Te", "Te", "Te", "Te", "Zn", "Zn", "Zn", "Zn", "Zn", "Zn", "Te", "Te", "Te", "Te", "Te", "Te", "Zn", "Zn", "Zn", "Zn", "Zn", "Zn", "Te", "Te", "Te", "Te", "Te", "Te", "Zn", "Zn", "Zn", "Zn", "Zn", "Zn", "Te", "Te", "Te", "Te", "Te", "Te", "Zn", "Zn", "Zn", "Zn", "Zn", "Zn", "Te", "Te", "Te", "Te", "Te", "Te", "Zn", "Zn", "Zn", "Zn", "Zn", "Zn", "Te", "Te", "Te", "Te", "Te", "Te", "Zn", "Zn", "Zn", "Zn", "Zn", "Zn", "Te", "Te", "Te", "Te", "Te", "Te", "Zn", "Zn", "Rh", "Zn", "Te", "Te", "Te", "Te", "Te", "Te", "Te", "Te", "Te", "Te", "Rh", "Rh", "Rh", "Rh", "Rh", "Rh", "Rh", "Rh", "Rh", "Rh", "Te", "Te", "Te", "Te", "Te", "Te", "Te", "Te", "Te", "Te", "Rh", "Rh", "Rh", "Rh", "Rh", "Rh", "Rh", "Rh", "Rh", "Rh", "Te", "Te", "Te", "Te", "Te", "Te", "Te", "Te", "Te", "Te"], "cartesian_positions_angstrom": [[3.755, 7.515, -15.12], [-4.537, 6.677, -15.069], [0.191, 5.732, -15.03], [-3.208, 4.001, -14.945], [-2.364, 10.86, -14.985], [-3.665, 13.546, -14.984], [1.524, 3.236, -14.947], [-5.77, 9.263, -14.986], [2.367, 10.091, -14.907], [-0.953, 8.374, -14.885], [2.603, 5.441, -13.886], [-6.878, 7.047, -13.795], [-3.392, 8.701, -13.764], [-0.843, 3.603, -13.712], [0.01, 10.546, -13.671], [-3.398, 12.014, -12.89], [-6.135, 10.724, -12.851], [3.256, 8.759, -12.808], [-3.971, 5.446, -12.804], [-0.2, 6.99, -12.758], [2.112, 6.719, -11.644], [-6.323, 6.497, -10.989], [-2.212, 6.387, -10.904], [2.149, 4.541, -10.096], [-2.222, 8.782, -9.999], [-6.477, 8.795, -9.912], [-2.11, 4.043, -9.911], [-2.106, 12.872, -9.849], [2.06, 8.637, -9.828], [0.054, 4.351, -8.445], [-4.362, 13.041, -8.464], [-4.316, 8.658, -8.385], [-4.336, 17.256, -8.406], [-0.17, 8.613, -8.378], [-4.217, 4.328, -8.355], [0.015, 2.162, -6.899], [-0.008, 6.466, -6.859], [-0.005, 10.789, -6.858], [-4.317, 6.5, -6.858], [-4.338, 10.86, -6.9], [-4.326, 15.132, -6.857], [-6.486, 6.486, -5.35], [-6.486, 10.809, -5.35], [2.162, 6.486, -5.35], [-2.162, 2.162, -5.35], [-2.162, 6.486, -5.35], [-2.162, 10.809, -5.35], [-6.486, 8.647, -3.822], [-6.486, 12.971, -3.822], [2.162, 8.647, -3.822], [-2.162, 4.324, -3.822], [-2.162, 8.647, -3.822], [-2.162, 12.971, -3.822], [-4.324, 4.324, -2.293], [-4.324, 8.647, -2.293], [-4.324, 12.971, -2.293], [4.324, 8.647, -2.293], [0.0, 4.324, -2.293], [0.0, 8.647, -2.293], [-4.324, 6.486, -0.764], [-4.324, 10.809, -0.764], [-4.324, 15.133, -0.764], [0.0, 2.162, -0.764], [0.0, 6.486, -0.764], [0.0, 10.809, -0.764], [-2.162, 2.162, 0.764], [-2.162, 6.486, 0.764], [-2.162, 10.809, 0.764], [-6.486, 6.486, 0.764], [-6.486, 10.809, 0.764], [2.162, 6.486, 0.764], [-2.162, 4.324, 2.293], [-2.162, 8.647, 2.293], [-2.162, 12.971, 2.293], [-6.486, 8.647, 2.293], [-6.486, 12.971, 2.293], [2.162, 8.647, 2.293], [4.324, 8.647, 3.822], [0.0, 4.324, 3.822], [0.0, 8.647, 3.822], [0.0, 12.971, 3.822], [-4.324, 8.647, 3.822], [-4.324, 12.971, 3.822], [0.0, 2.162, 5.35], [0.0, 6.486, 5.35], [0.0, 10.809, 5.35], [-4.324, 6.486, 5.35], [-4.324, 10.809, 5.35], [-4.324, 15.133, 5.35], [-6.485, 6.44, 6.897], [-6.496, 10.813, 6.851], [2.157, 6.472, 6.884], [2.166, 10.796, 6.878], [-2.16, 6.549, 6.887], [-2.16, 10.797, 6.887], [-2.196, 4.35, 8.351], [-6.502, 8.658, 8.366], [-6.481, 12.939, 8.398], [2.149, 8.637, 8.411], [-2.16, 12.923, 8.436], [-2.087, 8.682, 8.474], [-0.044, 4.476, 9.83], [-4.339, 8.704, 9.866], [-4.306, 17.202, 9.905], [-4.324, 12.903, 9.983], [0.035, 12.904, 9.97], [0.09, 8.763, 10.115], [-0.254, 2.191, 11.31], [-4.648, 6.512, 11.326], [-4.638, 15.078, 11.424], [-4.208, 10.749, 11.552], [0.182, 6.472, 11.542], [0.156, 10.908, 11.705], [-2.266, 6.584, 11.996], [-6.564, 10.972, 12.525], [-1.995, 2.119, 13.349], [-3.383, 14.321, 13.484], [1.065, 8.909, 14.608], [-4.974, 12.525, 14.67], [0.244, 2.049, 14.675], [-5.414, 5.779, 14.7], [-1.947, 7.53, 14.692], [-2.634, 3.768, 15.462], [-1.849, 10.854, 15.536], [0.83, 5.541, 15.579], [-5.266, 9.044, 15.62], [-4.394, 15.954, 15.68], [0.524, 10.322, 16.736], [1.853, 7.746, 16.829], [-1.49, 6.04, 16.792], [-4.198, 11.207, 16.837], [-0.718, 12.876, 16.809], [-2.877, 8.693, 16.839], [-0.321, 3.46, 16.826], [-7.683, 9.446, 16.888], [-5.52, 13.837, 16.916], [-6.317, 6.931, 16.921], [-6.588, 11.631, 18.075], [-0.512, 8.195, 18.043], [-3.086, 13.384, 18.034], [2.916, 9.928, 18.05], [-3.928, 6.445, 18.02], [-3.552, 9.951, 19.15], [2.518, 6.458, 19.207], [-0.07, 11.637, 19.135], [-7.0, 8.198, 19.218], [-0.956, 4.745, 19.161], [-3.744, 14.674, 20.389], [-2.031, 2.554, 20.381], [-4.616, 7.783, 20.356], [1.394, 4.299, 20.392], [-1.141, 9.503, 20.349], [-2.449, 12.084, 20.305], [3.594, 8.624, 20.423], [-3.324, 5.154, 20.34], [-5.934, 10.359, 20.407], [0.146, 6.919, 20.387], [-4.862, 12.531, 21.548], [1.229, 9.041, 21.604], [-1.339, 14.231, 21.52], [0.329, 2.155, 21.636], [-2.251, 7.338, 21.537], [-1.82, 10.798, 22.65], [-4.398, 15.989, 22.704], [-2.685, 3.845, 22.701], [-5.262, 9.112, 22.709], [0.75, 5.623, 22.704]]}}], "notes_on_the_results": {"notes": ["the chemical potentials given are in the middle of the range that the two crystals allow; the search could add or remove atoms at those, as if from a reservoir, and the interface energy includes what that gained; had the two crystals been their only source, with pure elements left over, the same cells would give about 0.7 J/m², or less if those elements reacted in turn", "the calculated gap is 0.2 to 0.4 eV narrower than the measured one"]}, "run_times": ["structure search with the learned potential PET-MAD (167 atoms): 577 s on 16 vCPUs (Intel Xeon).", "r²SCAN relaxation in our DFT code (167 atoms): 119 s on 60 vCPUs (AMD EPYC).", "r²SCAN single point in our DFT code (167 atoms): 505 s on 60 vCPUs (AMD EPYC)."]}